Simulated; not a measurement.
{"material": "amorphous Pr₀.₆Ge₀.₄O₁.₇ on GaN", "family": "amorphous insulators on GaN and silicon carbide", "design": {"channel": "GaN", "host": "Pr", "guest": "Ge", "share": 0.4, "nitrogen": 0}, "what": "one periodic stack of amorphous Pr₀.₆Ge₀.₄O₁.₇ and GaN(0001), with two interfaces", "formula": "Ga120Pr24Ge16H18N120O77", "method": "Quenched from the melt with the learned potential PET-MAD, and partly relaxed in r²SCAN (our DFT code) with the channel's inner planes held. The barriers use this stack's line-up, HSE06 edges for the channel, and dielectric-dependent PBE0 edges for the vibrating glass. The channel is two mirrored halves, whose backs are capped with hydrogen and face each other across a gap.", "check_against_measurements": {"summary": "Barriers for holes were compared with 18 photoemission values from three groups, mostly of simple oxides on GaN. A change of insulator within one group's values was 0.63 eV off, against 1.03 eV for predicting no change, but among the metal oxides alone it was hardly better than predicting no change. Barriers for electrons failed the same check (1.6 eV off, no better than no change), and oxynitrides, the interface's own dipole and the other properties are unchecked.", "properties": {"barrier for holes": {"bar": "missed, with an error in a change of 0.63 eV, where 0.5 was allowed and predicting no change gives 1.03", "least_change_taken_as_resolved": "0.65 eV"}}, "failed": {"barrier for electrons": "an error in a change of 1.63 eV, against a bar of 0.50 and 1.60 for predicting no change"}}, "known_limit": "Against 12 measured cases on GaN and SiC, ten of this method's conduction edges were within about 0.8 eV, as often high as low. MgO's was about 3 eV too low, and that of an oxide of Al and Ti 1.5 eV too high. So a change in the barrier for electrons between insulators was no better than predicting none. Where our DFT code holds a lanthanide's 4f shell in the core, it uses pslibrary's PAW files with an added f projector. That projector was set by agreement with VASP, so a repeat in VASP isn't wholly independent.", "caveats": ["The learned potential treated Pr as La. DFT has Pr with its 4f shell in the core, so the edges leave out any 4f levels.", "By our own rule, a cell is partly crystallised if its cations' strongest Bragg peak is over half a perfect crystal's. Glassy ones have 0.15 to 0.4 of it, and some lie between.", "The hybrid's gaps of these glasses can miss those of real films by about 2 eV either way. Silica's is 9.9 eV against a measured 8.9 (Afanas'ev and Stesmans, 2000), and MgO's barriers on GaN are 2.3 eV for holes and 0.1 for electrons, against a measured 1.2 and 2.8 (Supardan and colleagues, 2019)."], "quench_ps": 13.8, "partly_crystallised": false, "strongest_bragg_peak_of_the_cations": 0.206, "barriers_ev": {"electrons": 1.961, "holes": 0.383}, "r2scan_gap_at_one_k_point_ev": 1.787, "largest_force_left_ev_angstrom": 0.087, "structure_from_learned_potential": {"lattice_angstrom": [[9.567, 5.524, 0.0], [-9.567, 5.524, 0.0], [0.0, 0.0, 47.501]], "sites_fractional": [["Ga", 0.0087, 0.4941, 0.5932], ["Ga", 0.1681, 0.8221, 0.5925], ["Ga", 0.0017, 0.9963, 0.5927], ["Ga", 0.1689, 0.3292, 0.5866], ["Ga", 0.3347, 0.6648, 0.5915], ["Ga", 0.3303, 0.1566, 0.5902], ["Ga", 0.4987, 0.4956, 0.5904], ["Ga", 0.6693, 0.8294, 0.5933], ["Ga", 0.4961, 0.9955, 0.5918], ["Ga", 0.6657, 0.3258, 0.5836], ["Ga", 0.8353, 0.6637, 0.5831], ["Ga", 0.837, 0.1598, 0.5904], ["N", 0.166, 0.659, 0.5769], ["N", 0.3288, 0.9915, 0.5774], ["N", 0.1669, 0.1591, 0.5762], ["N", 0.3373, 0.5004, 0.5763], ["N", 0.5034, 0.8317, 0.5783], ["N", 0.4992, 0.3278, 0.5771], ["N", 0.6661, 0.6607, 0.5776], ["N", 0.8342, 0.9915, 0.5772], ["N", 0.6675, 0.1607, 0.577], ["N", 0.837, 0.4946, 0.5792], ["N", 0.0042, 0.8283, 0.5776], ["N", 0.0001, 0.3296, 0.5767], ["Ga", 0.1671, 0.6661, 0.5363], ["Ga", 0.3327, 0.9985, 0.5362], ["Ga", 0.1661, 0.1648, 0.5355], ["Ga", 0.3337, 0.5012, 0.5355], ["Ga", 0.5005, 0.833, 0.5369], ["Ga", 0.4978, 0.3326, 0.5352], ["Ga", 0.6646, 0.667, 0.5354], ["Ga", 0.8335, 0.9982, 0.5365], ["Ga", 0.6666, 0.1631, 0.5353], ["Ga", 0.8358, 0.4992, 0.5347], ["Ga", 0.0037, 0.8361, 0.5357], ["Ga", 0.9996, 0.333, 0.5358], ["N", 0.0, 0.5, 0.5225], ["N", 0.1667, 0.8333, 0.5225], ["N", 0.0, 0.0, 0.5225], ["N", 0.1667, 0.3333, 0.5225], ["N", 0.3333, 0.6667, 0.5225], ["N", 0.3333, 0.1667, 0.5225], ["N", 0.5, 0.5, 0.5225], ["N", 0.6667, 0.8333, 0.5225], ["N", 0.5, 0.0, 0.5225], ["N", 0.6667, 0.3333, 0.5225], ["N", 0.8333, 0.6667, 0.5225], ["N", 0.8333, 0.1667, 0.5225], ["Ga", 0.0, 0.5, 0.4813], ["Ga", 0.1667, 0.8333, 0.4813], ["Ga", 0.0, 0.0, 0.4813], ["Ga", 0.1667, 0.3333, 0.4813], ["Ga", 0.3333, 0.6667, 0.4813], ["Ga", 0.3333, 0.1667, 0.4813], ["Ga", 0.5, 0.5, 0.4813], ["Ga", 0.6667, 0.8333, 0.4813], ["Ga", 0.5, 0.0, 0.4813], ["Ga", 0.6667, 0.3333, 0.4813], ["Ga", 0.8333, 0.6667, 0.4813], ["Ga", 0.8333, 0.1667, 0.4813], ["N", 0.1667, 0.6667, 0.4678], ["N", 0.3333, 1.0, 0.4678], ["N", 0.1667, 0.1667, 0.4678], ["N", 0.3333, 0.5, 0.4678], ["N", 0.5, 0.8333, 0.4678], ["N", 0.5, 0.3333, 0.4678], ["N", 0.6667, 0.6667, 0.4678], ["N", 0.8333, 1.0, 0.4678], ["N", 0.6667, 0.1667, 0.4678], ["N", 0.8333, 0.5, 0.4678], ["N", 0.0, 0.8333, 0.4678], ["N", 1.0, 0.3333, 0.4678], ["Ga", 0.1667, 0.6667, 0.4266], ["Ga", 0.3333, 1.0, 0.4266], ["Ga", 0.1667, 0.1667, 0.4266], ["Ga", 0.3333, 0.5, 0.4266], ["Ga", 0.5, 0.8333, 0.4266], ["Ga", 0.5, 0.3333, 0.4266], ["Ga", 0.6667, 0.6667, 0.4266], ["Ga", 0.8333, 1.0, 0.4266], ["Ga", 0.6667, 0.1667, 0.4266], ["Ga", 0.8333, 0.5, 0.4266], ["Ga", 0.0, 0.8333, 0.4266], ["Ga", 1.0, 0.3333, 0.4266], ["N", 0.0, 0.5, 0.4132], ["N", 0.1667, 0.8333, 0.4132], ["N", 0.0, 0.0, 0.4132], ["N", 0.1667, 0.3333, 0.4132], ["N", 0.3333, 0.6667, 0.4132], ["N", 0.3333, 0.1667, 0.4132], ["N", 0.5, 0.5, 0.4132], ["N", 0.6667, 0.8333, 0.4132], ["N", 0.5, 0.0, 0.4132], ["N", 0.6667, 0.3333, 0.4132], ["N", 0.8333, 0.6667, 0.4132], ["N", 0.8333, 0.1667, 0.4132], ["Ga", 0.0, 0.5, 0.372], ["Ga", 0.1667, 0.8333, 0.372], ["Ga", 0.0, 0.0, 0.372], ["Ga", 0.1667, 0.3333, 0.372], ["Ga", 0.3333, 0.6667, 0.372], ["Ga", 0.3333, 0.1667, 0.372], ["Ga", 0.5, 0.5, 0.372], ["Ga", 0.6667, 0.8333, 0.372], ["Ga", 0.5, 0.0, 0.372], ["Ga", 0.6667, 0.3333, 0.372], ["Ga", 0.8333, 0.6667, 0.372], ["Ga", 0.8333, 0.1667, 0.372], ["N", 0.1667, 0.6667, 0.3585], ["N", 0.3333, 1.0, 0.3585], ["N", 0.1667, 0.1667, 0.3585], ["N", 0.3333, 0.5, 0.3585], ["N", 0.5, 0.8333, 0.3585], ["N", 0.5, 0.3333, 0.3585], ["N", 0.6667, 0.6667, 0.3585], ["N", 0.8333, 1.0, 0.3585], ["N", 0.6667, 0.1667, 0.3585], ["N", 0.8333, 0.5, 0.3585], ["N", 0.0, 0.8333, 0.3585], ["N", 1.0, 0.3333, 0.3585], ["H", 0.3333, 1.0, 0.337], ["H", 0.1667, 0.1667, 0.337], ["H", 0.3333, 0.5, 0.337], ["H", 0.5, 0.8333, 0.337], ["H", 0.6667, 0.6667, 0.337], ["H", 0.6667, 0.1667, 0.337], ["H", 0.8333, 0.5, 0.337], ["H", 0.0, 0.8333, 0.337], ["H", 1.0, 0.3333, 0.337], ["Ga", 0.9948, 0.4973, 0.998], ["Ga", 0.1644, 0.8329, 0.0031], ["Ga", 0.998, 0.0017, 0.0023], ["Ga", 0.1597, 0.3342, 0.9994], ["Ga", 0.3256, 0.6603, 0.9981], ["Ga", 0.3334, 0.1724, 0.9976], ["Ga", 0.4992, 0.5012, 0.0023], ["Ga", 0.6661, 0.8381, 0.0007], ["Ga", 0.4915, 0.9952, 0.0023], ["Ga", 0.6624, 0.3312, 0.0001], ["Ga", 0.8297, 0.6672, 0.9991], ["Ga", 0.8242, 0.1665, 0.9999], ["N", 0.1617, 0.6625, 0.0131], ["N", 0.329, 0.0046, 0.0137], ["N", 0.1668, 0.1701, 0.0126], ["N", 0.3293, 0.4983, 0.0132], ["N", 0.4917, 0.8272, 0.0131], ["N", 0.4986, 0.333, 0.0137], ["N", 0.6671, 0.6701, 0.0136], ["N", 0.8329, 0.0057, 0.0139], ["N", 0.6597, 0.1642, 0.0141], ["N", 0.8297, 0.5002, 0.0118], ["N", 0.9946, 0.8318, 0.0142], ["N", 0.9911, 0.3317, 0.0134], ["Ga", 0.1662, 0.665, 0.0545], ["Ga", 0.3331, 0.0018, 0.0549], ["Ga", 0.1679, 0.168, 0.0542], ["Ga", 0.3324, 0.5, 0.0545], ["Ga", 0.4984, 0.8316, 0.0545], ["Ga", 0.4996, 0.3325, 0.0547], ["Ga", 0.6676, 0.6675, 0.0548], ["Ga", 0.8333, 0.0012, 0.055], ["Ga", 0.6665, 0.1667, 0.055], ["Ga", 0.8335, 0.5003, 0.054], ["Ga", 0.9987, 0.8327, 0.0552], ["Ga", 0.9987, 0.3331, 0.0544], ["N", 0.0, 0.5, 0.0682], ["N", 0.1667, 0.8333, 0.0682], ["N", 0.0, 0.0, 0.0682], ["N", 0.1667, 0.3333, 0.0682], ["N", 0.3333, 0.6667, 0.0682], ["N", 0.3333, 0.1667, 0.0682], ["N", 0.5, 0.5, 0.0682], ["N", 0.6667, 0.8333, 0.0682], ["N", 0.5, 0.0, 0.0682], ["N", 0.6667, 0.3333, 0.0682], ["N", 0.8333, 0.6667, 0.0682], ["N", 0.8333, 0.1667, 0.0682], ["Ga", 0.0, 0.5, 0.1094], ["Ga", 0.1667, 0.8333, 0.1094], ["Ga", 0.0, 0.0, 0.1094], ["Ga", 0.1667, 0.3333, 0.1094], ["Ga", 0.3333, 0.6667, 0.1094], ["Ga", 0.3333, 0.1667, 0.1094], ["Ga", 0.5, 0.5, 0.1094], ["Ga", 0.6667, 0.8333, 0.1094], ["Ga", 0.5, 0.0, 0.1094], ["Ga", 0.6667, 0.3333, 0.1094], ["Ga", 0.8333, 0.6667, 0.1094], ["Ga", 0.8333, 0.1667, 0.1094], ["N", 0.1667, 0.6667, 0.1228], ["N", 0.3333, 1.0, 0.1228], ["N", 0.1667, 0.1667, 0.1228], ["N", 0.3333, 0.5, 0.1228], ["N", 0.5, 0.8333, 0.1228], ["N", 0.5, 0.3333, 0.1228], ["N", 0.6667, 0.6667, 0.1228], ["N", 0.8333, 1.0, 0.1228], ["N", 0.6667, 0.1667, 0.1228], ["N", 0.8333, 0.5, 0.1228], ["N", 0.0, 0.8333, 0.1228], ["N", 1.0, 0.3333, 0.1228], ["Ga", 0.1667, 0.6667, 0.164], ["Ga", 0.3333, 1.0, 0.164], ["Ga", 0.1667, 0.1667, 0.164], ["Ga", 0.3333, 0.5, 0.164], ["Ga", 0.5, 0.8333, 0.164], ["Ga", 0.5, 0.3333, 0.164], ["Ga", 0.6667, 0.6667, 0.164], ["Ga", 0.8333, 1.0, 0.164], ["Ga", 0.6667, 0.1667, 0.164], ["Ga", 0.8333, 0.5, 0.164], ["Ga", 0.0, 0.8333, 0.164], ["Ga", 1.0, 0.3333, 0.164], ["N", 0.0, 0.5, 0.1775], ["N", 0.1667, 0.8333, 0.1775], ["N", 0.0, 0.0, 0.1775], ["N", 0.1667, 0.3333, 0.1775], ["N", 0.3333, 0.6667, 0.1775], ["N", 0.3333, 0.1667, 0.1775], ["N", 0.5, 0.5, 0.1775], ["N", 0.6667, 0.8333, 0.1775], ["N", 0.5, 0.0, 0.1775], ["N", 0.6667, 0.3333, 0.1775], ["N", 0.8333, 0.6667, 0.1775], ["N", 0.8333, 0.1667, 0.1775], ["Ga", 0.0, 0.5, 0.2187], ["Ga", 0.1667, 0.8333, 0.2187], ["Ga", 0.0, 0.0, 0.2187], ["Ga", 0.1667, 0.3333, 0.2187], ["Ga", 0.3333, 0.6667, 0.2187], ["Ga", 0.3333, 0.1667, 0.2187], ["Ga", 0.5, 0.5, 0.2187], ["Ga", 0.6667, 0.8333, 0.2187], ["Ga", 0.5, 0.0, 0.2187], ["Ga", 0.6667, 0.3333, 0.2187], ["Ga", 0.8333, 0.6667, 0.2187], ["Ga", 0.8333, 0.1667, 0.2187], ["N", 0.1667, 0.6667, 0.2322], ["N", 0.3333, 1.0, 0.2322], ["N", 0.1667, 0.1667, 0.2322], ["N", 0.3333, 0.5, 0.2322], ["N", 0.5, 0.8333, 0.2322], ["N", 0.5, 0.3333, 0.2322], ["N", 0.6667, 0.6667, 0.2322], ["N", 0.8333, 1.0, 0.2322], ["N", 0.6667, 0.1667, 0.2322], ["N", 0.8333, 0.5, 0.2322], ["N", 0.0, 0.8333, 0.2322], ["N", 1.0, 0.3333, 0.2322], ["H", 0.3333, 1.0, 0.2537], ["H", 0.1667, 0.1667, 0.2537], ["H", 0.3333, 0.5, 0.2537], ["H", 0.5, 0.8333, 0.2537], ["H", 0.6667, 0.6667, 0.2537], ["H", 0.6667, 0.1667, 0.2537], ["H", 0.8333, 0.5, 0.2537], ["H", 0.0, 0.8333, 0.2537], ["H", 1.0, 0.3333, 0.2537], ["O", 0.7803, 0.89, 0.9038], ["Pr", 0.8321, 0.4918, 0.9198], ["Pr", 0.3062, 0.8539, 0.9238], ["O", 0.1869, 0.3215, 0.6247], ["Pr", 0.4993, 0.2206, 0.872], ["O", 0.6391, 0.9691, 0.7931], ["O", 0.3548, 0.2062, 0.9581], ["Ge", 0.8043, 0.5455, 0.849], ["O", 0.0284, 0.4897, 0.632], ["O", 0.1707, 0.791, 0.6309], ["O", 0.4481, 0.6941, 0.7455], ["O", 0.1028, 0.4774, 0.7863], ["Ge", 0.6053, 0.5325, 0.7939], ["O", 0.6836, 0.8628, 0.9632], ["Pr", 0.6263, 0.948, 0.8753], ["O", 0.9972, 0.8939, 0.7714], ["O", 0.5128, 0.7639, 0.8416], ["Pr", 0.503, 0.5624, 0.8548], ["O", 0.7896, 0.931, 0.7464], ["O", 0.0095, 0.9774, 0.63], ["O", 0.4661, 0.7981, 0.9067], ["O", 0.2744, 0.9016, 0.8727], ["Pr", 0.2785, 0.2549, 0.7959], ["Pr", 0.5793, 0.7097, 0.9319], ["O", 0.7814, 0.5862, 0.7755], ["O", 0.7592, 0.681, 0.8521], ["Pr", 0.6455, 0.9966, 0.656], ["Ge", 0.8484, 0.3069, 0.7092], ["O", 0.0568, 0.6904, 0.6763], ["O", 0.2399, 0.6008, 0.68], ["O", 0.7828, 0.1563, 0.9593], ["Ge", 0.2414, 0.9321, 0.8373], ["O", 0.9387, 0.5635, 0.8266], ["O", 0.3848, 0.8976, 0.7608], ["O", 0.3575, 0.3207, 0.8717], ["O", 0.0264, 0.3687, 0.706], ["Pr", 0.6711, 0.688, 0.7352], ["O", 0.8239, 0.4582, 0.7122], ["O", 0.5174, 0.4056, 0.7665], ["O", 0.3355, 0.1102, 0.8298], ["O", 0.3241, 0.6638, 0.6299], ["Ge", 0.6218, 0.1454, 0.9474], ["O", 0.3022, 0.6374, 0.9584], ["O", 0.0674, 0.6406, 0.7389], ["O", 0.5396, 0.1606, 0.7892], ["O", 0.4822, 0.4723, 0.6294], ["O", 0.6472, 0.8168, 0.6914], ["Ge", 0.3286, 0.3173, 0.6407], ["Ge", 0.014, 0.8458, 0.9502], ["O", 0.668, 0.8068, 0.6316], ["Ge", 0.4119, 0.0647, 0.7612], ["O", 0.8972, 0.7476, 0.7111], ["O", 0.2203, 0.0598, 0.7008], ["Ge", 0.6456, 0.113, 0.8089], ["Pr", 0.8691, 0.8497, 0.6648], ["O", 0.6614, 0.3122, 0.9604], ["O", 0.5266, 0.5096, 0.9638], ["O", 0.6407, 0.7067, 0.7891], ["Pr", 0.2096, 0.5177, 0.7354], ["Pr", 0.4624, 0.6256, 0.6684], ["O", 0.1271, 0.3376, 0.9617], ["Ge", 0.1641, 0.6384, 0.6501], ["Ge", 0.972, 0.6393, 0.7093], ["O", 0.5187, 0.172, 0.7337], ["Pr", 0.0341, 0.7211, 0.7864], ["O", 0.4673, 0.9471, 0.6885], ["Ge", 0.1442, 0.4931, 0.9413], ["Ge", 0.4496, 0.366, 0.9405], ["O", 0.4224, 0.4926, 0.809], ["Pr", 0.4314, 0.7397, 0.7959], ["Pr", 0.0178, 0.2581, 0.6617], ["O", 0.0667, 0.8772, 0.9158], ["O", 0.1385, 0.6172, 0.914], ["Pr", 0.0391, 0.0359, 0.7313], ["O", 0.0638, 0.8813, 0.8308], ["O", 0.2188, 0.3077, 0.744], ["O", 0.009, 0.3368, 0.8418], ["O", 0.0023, 0.9895, 0.9629], ["O", 0.6039, 0.1064, 0.8437], ["O", 0.3404, 0.1723, 0.6298], ["Pr", 0.9349, 0.1207, 0.9306], ["O", 0.8116, 0.2641, 0.7997], ["O", 0.0316, 0.1895, 0.7959], ["Pr", 0.3018, 0.9733, 0.6665], ["O", 0.0932, 0.3661, 0.9118], ["O", 0.9382, 0.636, 0.8801], ["O", 0.277, 0.1004, 0.7635], ["O", 0.1574, 0.8389, 0.9644], ["O", 0.8578, 0.6852, 0.9581], ["O", 0.2909, 0.3369, 0.6748], ["Pr", 0.5936, 0.9534, 0.7291], ["Pr", 0.7169, 0.3589, 0.7624], ["O", 0.7747, 0.2075, 0.6798], ["O", 0.8345, 0.174, 0.89], ["O", 0.2694, 0.5029, 0.869], ["O", 0.8423, 0.152, 0.6279], ["O", 0.5679, 0.113, 0.9122], ["O", 0.7847, 0.2106, 0.7398], ["O", 0.9918, 0.4865, 0.9584], ["O", 0.7262, 0.3987, 0.8716], ["O", 0.3484, 0.4254, 0.9214], ["O", 0.5304, 0.5225, 0.7034], ["Ge", 0.9948, 0.3223, 0.8038], ["O", 0.9432, 0.0506, 0.6864], ["Pr", 0.8439, 0.9312, 0.7965], ["Pr", 0.3888, 0.2933, 0.7184], ["Pr", 0.1325, 0.6101, 0.8627], ["O", 0.8586, 0.0245, 0.8454], ["O", 0.2495, 0.7936, 0.8192], ["O", 0.6334, 0.4508, 0.8242], ["Pr", 0.9504, 0.8702, 0.8745], ["Ge", 0.9458, 0.1846, 0.8631], ["O", 0.4859, 0.0159, 0.6293], ["Ge", 0.2352, 0.3578, 0.8906], ["O", 0.0861, 0.1773, 0.8809], ["O", 0.4817, 0.9997, 0.9633], ["O", 0.5798, 0.4029, 0.9152]]}, "structure_after_r2scan": {"lattice_angstrom": [[9.567, 5.524, 0.0], [-9.567, 5.524, 0.0], [0.0, 0.0, 47.501]], "sites_fractional": [["Ga", 0.0124, 0.4995, 0.5944], ["Ga", 0.1708, 0.8272, 0.593], ["Ga", 0.003, 0.997, 0.5931], ["Ga", 0.1701, 0.3314, 0.5874], ["Ga", 0.3359, 0.6661, 0.5918], ["Ga", 0.3321, 0.1608, 0.5918], ["Ga", 0.5009, 0.4995, 0.5909], ["Ga", 0.6705, 0.8351, 0.5947], ["Ga", 0.4979, 0.9987, 0.5928], ["Ga", 0.6672, 0.3277, 0.585], ["Ga", 0.838, 0.6685, 0.5848], ["Ga", 0.8409, 0.1643, 0.5914], ["N", 0.1682, 0.6632, 0.5772], ["N", 0.3316, 0.997, 0.5779], ["N", 0.1685, 0.1615, 0.5767], ["N", 0.3387, 0.5017, 0.5763], ["N", 0.5042, 0.8344, 0.5786], ["N", 0.501, 0.3309, 0.5776], ["N", 0.6686, 0.6657, 0.5783], ["N", 0.836, 0.9948, 0.5777], ["N", 0.6704, 0.1635, 0.5772], ["N", 0.8385, 0.4979, 0.5797], ["N", 0.0067, 0.83, 0.5771], ["N", 0.003, 0.3347, 0.577], ["Ga", 0.1672, 0.6665, 0.5367], ["Ga", 0.3329, 0.9993, 0.5368], ["Ga", 0.1664, 0.1649, 0.5361], ["Ga", 0.3338, 0.5014, 0.5358], ["Ga", 0.5007, 0.8335, 0.5374], ["Ga", 0.4979, 0.3326, 0.5358], ["Ga", 0.6652, 0.6677, 0.5361], ["Ga", 0.8336, 0.9985, 0.537], ["Ga", 0.6669, 0.1635, 0.5359], ["Ga", 0.8361, 0.4999, 0.5355], ["Ga", 0.0037, 0.8358, 0.536], ["Ga", 0.9999, 0.3337, 0.5363], ["N", 0.0, 0.5, 0.5225], ["N", 0.1667, 0.8333, 0.5225], ["N", 0.0, 0.0, 0.5225], ["N", 0.1667, 0.3333, 0.5225], ["N", 0.3333, 0.6667, 0.5225], ["N", 0.3333, 0.1667, 0.5225], ["N", 0.5, 0.5, 0.5225], ["N", 0.6667, 0.8333, 0.5225], ["N", 0.5, 0.0, 0.5225], ["N", 0.6667, 0.3333, 0.5225], ["N", 0.8333, 0.6667, 0.5225], ["N", 0.8333, 0.1667, 0.5225], ["Ga", 0.0, 0.5, 0.4813], ["Ga", 0.1667, 0.8333, 0.4813], ["Ga", 0.0, 0.0, 0.4813], ["Ga", 0.1667, 0.3333, 0.4813], ["Ga", 0.3333, 0.6667, 0.4813], ["Ga", 0.3333, 0.1667, 0.4813], ["Ga", 0.5, 0.5, 0.4813], ["Ga", 0.6667, 0.8333, 0.4813], ["Ga", 0.5, 0.0, 0.4813], ["Ga", 0.6667, 0.3333, 0.4813], ["Ga", 0.8333, 0.6667, 0.4813], ["Ga", 0.8333, 0.1667, 0.4813], ["N", 0.1667, 0.6667, 0.4678], ["N", 0.3333, 1.0, 0.4678], ["N", 0.1667, 0.1667, 0.4678], ["N", 0.3333, 0.5, 0.4678], ["N", 0.5, 0.8333, 0.4678], ["N", 0.5, 0.3333, 0.4678], ["N", 0.6667, 0.6667, 0.4678], ["N", 0.8333, 1.0, 0.4678], ["N", 0.6667, 0.1667, 0.4678], ["N", 0.8333, 0.5, 0.4678], ["N", 0.0, 0.8333, 0.4678], ["N", 1.0, 0.3333, 0.4678], ["Ga", 0.1667, 0.6667, 0.4266], ["Ga", 0.3333, 1.0, 0.4266], ["Ga", 0.1667, 0.1667, 0.4266], ["Ga", 0.3333, 0.5, 0.4266], ["Ga", 0.5, 0.8333, 0.4266], ["Ga", 0.5, 0.3333, 0.4266], ["Ga", 0.6667, 0.6667, 0.4266], ["Ga", 0.8333, 1.0, 0.4266], ["Ga", 0.6667, 0.1667, 0.4266], ["Ga", 0.8333, 0.5, 0.4266], ["Ga", 0.0, 0.8333, 0.4266], ["Ga", 1.0, 0.3333, 0.4266], ["N", 0.0, 0.5, 0.4132], ["N", 0.1667, 0.8333, 0.4132], ["N", 0.0, 0.0, 0.4132], ["N", 0.1667, 0.3333, 0.4132], ["N", 0.3333, 0.6667, 0.4132], ["N", 0.3333, 0.1667, 0.4132], ["N", 0.5, 0.5, 0.4132], ["N", 0.6667, 0.8333, 0.4132], ["N", 0.5, 0.0, 0.4132], ["N", 0.6667, 0.3333, 0.4132], ["N", 0.8333, 0.6667, 0.4132], ["N", 0.8333, 0.1667, 0.4132], ["Ga", 0.0, 0.5, 0.372], ["Ga", 0.1667, 0.8333, 0.372], ["Ga", 0.0, 0.0, 0.372], ["Ga", 0.1667, 0.3333, 0.372], ["Ga", 0.3333, 0.6667, 0.372], ["Ga", 0.3333, 0.1667, 0.372], ["Ga", 0.5, 0.5, 0.372], ["Ga", 0.6667, 0.8333, 0.372], ["Ga", 0.5, 0.0, 0.372], ["Ga", 0.6667, 0.3333, 0.372], ["Ga", 0.8333, 0.6667, 0.372], ["Ga", 0.8333, 0.1667, 0.372], ["N", 0.1667, 0.6667, 0.3585], ["N", 0.3333, 1.0, 0.3585], ["N", 0.1667, 0.1667, 0.3585], ["N", 0.3333, 0.5, 0.3585], ["N", 0.5, 0.8333, 0.3585], ["N", 0.5, 0.3333, 0.3585], ["N", 0.6667, 0.6667, 0.3585], ["N", 0.8333, 1.0, 0.3585], ["N", 0.6667, 0.1667, 0.3585], ["N", 0.8333, 0.5, 0.3585], ["N", 0.0, 0.8333, 0.3585], ["N", 1.0, 0.3333, 0.3585], ["H", 0.3333, 1.0, 0.337], ["H", 0.1667, 0.1667, 0.337], ["H", 0.3333, 0.5, 0.337], ["H", 0.5, 0.8333, 0.337], ["H", 0.6667, 0.6667, 0.337], ["H", 0.6667, 0.1667, 0.337], ["H", 0.8333, 0.5, 0.337], ["H", 0.0, 0.8333, 0.337], ["H", 1.0, 0.3333, 0.337], ["Ga", 0.9959, 0.4995, 0.9977], ["Ga", 0.1664, 0.8364, 0.0021], ["Ga", 0.999, 0.0053, 0.0023], ["Ga", 0.1619, 0.3378, 0.999], ["Ga", 0.3282, 0.665, 0.9978], ["Ga", 0.3354, 0.1772, 0.9972], ["Ga", 0.5031, 0.5058, 0.0014], ["Ga", 0.665, 0.8386, 0.0012], ["Ga", 0.4933, 0.9987, 0.0015], ["Ga", 0.6647, 0.3339, 0.9995], ["Ga", 0.833, 0.672, 0.9978], ["Ga", 0.8256, 0.1677, 0.9991], ["N", 0.1628, 0.6658, 0.0129], ["N", 0.3308, 0.0082, 0.0134], ["N", 0.1685, 0.1734, 0.0127], ["N", 0.3325, 0.5021, 0.0128], ["N", 0.4917, 0.8309, 0.0136], ["N", 0.5012, 0.3367, 0.0134], ["N", 0.6707, 0.6727, 0.0137], ["N", 0.833, 0.0072, 0.014], ["N", 0.662, 0.1666, 0.0137], ["N", 0.8315, 0.5041, 0.0114], ["N", 0.9968, 0.8351, 0.0138], ["N", 0.9921, 0.3336, 0.0132], ["Ga", 0.1663, 0.6656, 0.0541], ["Ga", 0.3333, 0.0022, 0.0545], ["Ga", 0.1683, 0.1686, 0.0541], ["Ga", 0.3329, 0.5004, 0.0541], ["Ga", 0.498, 0.8322, 0.0545], ["Ga", 0.5, 0.333, 0.0544], ["Ga", 0.6681, 0.6676, 0.0546], ["Ga", 0.8333, 0.0017, 0.0548], ["Ga", 0.6667, 0.1669, 0.0547], ["Ga", 0.8336, 0.501, 0.0536], ["Ga", 0.9988, 0.8327, 0.0548], ["Ga", 0.9986, 0.3332, 0.0541], ["N", 0.0, 0.5, 0.0682], ["N", 0.1667, 0.8333, 0.0682], ["N", 0.0, 0.0, 0.0682], ["N", 0.1667, 0.3333, 0.0682], ["N", 0.3333, 0.6667, 0.0682], ["N", 0.3333, 0.1667, 0.0682], ["N", 0.5, 0.5, 0.0682], ["N", 0.6667, 0.8333, 0.0682], ["N", 0.5, 0.0, 0.0682], ["N", 0.6667, 0.3333, 0.0682], ["N", 0.8333, 0.6667, 0.0682], ["N", 0.8333, 0.1667, 0.0682], ["Ga", 0.0, 0.5, 0.1094], ["Ga", 0.1667, 0.8333, 0.1094], ["Ga", 0.0, 0.0, 0.1094], ["Ga", 0.1667, 0.3333, 0.1094], ["Ga", 0.3333, 0.6667, 0.1094], ["Ga", 0.3333, 0.1667, 0.1094], ["Ga", 0.5, 0.5, 0.1094], ["Ga", 0.6667, 0.8333, 0.1094], ["Ga", 0.5, 0.0, 0.1094], ["Ga", 0.6667, 0.3333, 0.1094], ["Ga", 0.8333, 0.6667, 0.1094], ["Ga", 0.8333, 0.1667, 0.1094], ["N", 0.1667, 0.6667, 0.1228], ["N", 0.3333, 1.0, 0.1228], ["N", 0.1667, 0.1667, 0.1228], ["N", 0.3333, 0.5, 0.1228], ["N", 0.5, 0.8333, 0.1228], ["N", 0.5, 0.3333, 0.1228], ["N", 0.6667, 0.6667, 0.1228], ["N", 0.8333, 1.0, 0.1228], ["N", 0.6667, 0.1667, 0.1228], ["N", 0.8333, 0.5, 0.1228], ["N", 0.0, 0.8333, 0.1228], ["N", 1.0, 0.3333, 0.1228], ["Ga", 0.1667, 0.6667, 0.164], ["Ga", 0.3333, 1.0, 0.164], ["Ga", 0.1667, 0.1667, 0.164], ["Ga", 0.3333, 0.5, 0.164], ["Ga", 0.5, 0.8333, 0.164], ["Ga", 0.5, 0.3333, 0.164], ["Ga", 0.6667, 0.6667, 0.164], ["Ga", 0.8333, 1.0, 0.164], ["Ga", 0.6667, 0.1667, 0.164], ["Ga", 0.8333, 0.5, 0.164], ["Ga", 0.0, 0.8333, 0.164], ["Ga", 1.0, 0.3333, 0.164], ["N", 0.0, 0.5, 0.1775], ["N", 0.1667, 0.8333, 0.1775], ["N", 0.0, 0.0, 0.1775], ["N", 0.1667, 0.3333, 0.1775], ["N", 0.3333, 0.6667, 0.1775], ["N", 0.3333, 0.1667, 0.1775], ["N", 0.5, 0.5, 0.1775], ["N", 0.6667, 0.8333, 0.1775], ["N", 0.5, 0.0, 0.1775], ["N", 0.6667, 0.3333, 0.1775], ["N", 0.8333, 0.6667, 0.1775], ["N", 0.8333, 0.1667, 0.1775], ["Ga", 0.0, 0.5, 0.2187], ["Ga", 0.1667, 0.8333, 0.2187], ["Ga", 0.0, 0.0, 0.2187], ["Ga", 0.1667, 0.3333, 0.2187], ["Ga", 0.3333, 0.6667, 0.2187], ["Ga", 0.3333, 0.1667, 0.2187], ["Ga", 0.5, 0.5, 0.2187], ["Ga", 0.6667, 0.8333, 0.2187], ["Ga", 0.5, 0.0, 0.2187], ["Ga", 0.6667, 0.3333, 0.2187], ["Ga", 0.8333, 0.6667, 0.2187], ["Ga", 0.8333, 0.1667, 0.2187], ["N", 0.1667, 0.6667, 0.2322], ["N", 0.3333, 1.0, 0.2322], ["N", 0.1667, 0.1667, 0.2322], ["N", 0.3333, 0.5, 0.2322], ["N", 0.5, 0.8333, 0.2322], ["N", 0.5, 0.3333, 0.2322], ["N", 0.6667, 0.6667, 0.2322], ["N", 0.8333, 1.0, 0.2322], ["N", 0.6667, 0.1667, 0.2322], ["N", 0.8333, 0.5, 0.2322], ["N", 0.0, 0.8333, 0.2322], ["N", 1.0, 0.3333, 0.2322], ["H", 0.3333, 1.0, 0.2537], ["H", 0.1667, 0.1667, 0.2537], ["H", 0.3333, 0.5, 0.2537], ["H", 0.5, 0.8333, 0.2537], ["H", 0.6667, 0.6667, 0.2537], ["H", 0.6667, 0.1667, 0.2537], ["H", 0.8333, 0.5, 0.2537], ["H", 0.0, 0.8333, 0.2537], ["H", 1.0, 0.3333, 0.2537], ["O", 0.7985, 0.92, 0.9049], ["Pr", 0.843, 0.5064, 0.9195], ["Pr", 0.3172, 0.8654, 0.9233], ["O", 0.1863, 0.3228, 0.6252], ["Pr", 0.5143, 0.2477, 0.8722], ["O", 0.6495, 0.004, 0.7925], ["O", 0.3547, 0.2213, 0.9583], ["Ge", 0.8123, 0.5757, 0.8511], ["O", 0.0351, 0.5061, 0.6334], ["O", 0.1922, 0.808, 0.6311], ["O", 0.461, 0.7265, 0.7462], ["O", 0.1117, 0.51, 0.7859], ["Ge", 0.6183, 0.564, 0.7935], ["O", 0.6677, 0.858, 0.9643], ["Pr", 0.6425, 0.9764, 0.8765], ["O", 0.0041, 0.9237, 0.7718], ["O", 0.5298, 0.805, 0.8417], ["Pr", 0.5105, 0.5953, 0.8524], ["O", 0.801, 0.9646, 0.7463], ["O", 0.0097, 0.9578, 0.6292], ["O", 0.4814, 0.8119, 0.907], ["O", 0.2776, 0.9075, 0.8729], ["Pr", 0.2891, 0.2881, 0.7963], ["Pr", 0.6014, 0.7244, 0.9293], ["O", 0.7896, 0.6133, 0.7744], ["O", 0.7581, 0.7029, 0.8587], ["Pr", 0.6581, 0.0266, 0.6584], ["Ge", 0.8585, 0.3407, 0.7082], ["O", 0.0744, 0.7186, 0.6771], ["O", 0.2613, 0.6344, 0.6812], ["O", 0.789, 0.1572, 0.9583], ["Ge", 0.2504, 0.954, 0.838], ["O", 0.9464, 0.5989, 0.8277], ["O", 0.3972, 0.9321, 0.7623], ["O", 0.3756, 0.3556, 0.8697], ["O", 0.038, 0.4064, 0.7056], ["Pr", 0.6845, 0.721, 0.7364], ["O", 0.8357, 0.4916, 0.7129], ["O", 0.5255, 0.4316, 0.7673], ["O", 0.348, 0.133, 0.832], ["O", 0.3239, 0.6575, 0.6299], ["Ge", 0.6296, 0.1512, 0.9464], ["O", 0.3029, 0.6496, 0.9586], ["O", 0.0802, 0.6754, 0.7397], ["O", 0.5507, 0.1952, 0.7905], ["O", 0.4861, 0.4834, 0.6298], ["O", 0.6547, 0.8488, 0.6918], ["Ge", 0.3326, 0.331, 0.642], ["Ge", 0.0236, 0.8643, 0.9488], ["O", 0.6683, 0.8234, 0.6332], ["Ge", 0.4226, 0.0987, 0.7626], ["O", 0.9093, 0.7792, 0.7105], ["O", 0.2358, 0.0932, 0.7012], ["Ge", 0.6573, 0.1461, 0.8096], ["Pr", 0.8707, 0.8758, 0.6671], ["O", 0.6686, 0.3162, 0.9603], ["O", 0.5409, 0.5231, 0.9633], ["O", 0.6572, 0.7405, 0.7898], ["Pr", 0.2192, 0.5489, 0.7365], ["Pr", 0.4762, 0.6475, 0.6688], ["O", 0.1318, 0.3484, 0.9616], ["Ge", 0.1772, 0.6573, 0.6508], ["Ge", 0.9851, 0.6706, 0.7099], ["O", 0.5285, 0.2066, 0.735], ["Pr", 0.0404, 0.7503, 0.7872], ["O", 0.4833, 0.9875, 0.6902], ["Ge", 0.1495, 0.5097, 0.941], ["Ge", 0.4569, 0.379, 0.9401], ["O", 0.4302, 0.5276, 0.8073], ["Pr", 0.4435, 0.7764, 0.7964], ["Pr", 0.0294, 0.2898, 0.6628], ["O", 0.0864, 0.9188, 0.9155], ["O", 0.1383, 0.6337, 0.9146], ["Pr", 0.0528, 0.0699, 0.7322], ["O", 0.0741, 0.9082, 0.8314], ["O", 0.2244, 0.3341, 0.7447], ["O", 0.018, 0.369, 0.8421], ["O", 0.0009, 0.999, 0.9632], ["O", 0.6189, 0.1344, 0.8447], ["O", 0.3431, 0.1835, 0.6316], ["Pr", 0.9615, 0.15, 0.9298], ["O", 0.8225, 0.2968, 0.7991], ["O", 0.0449, 0.2236, 0.7969], ["Pr", 0.305, 0.9896, 0.6682], ["O", 0.1098, 0.3883, 0.9118], ["O", 0.9478, 0.6645, 0.8817], ["O", 0.2859, 0.1314, 0.7643], ["O", 0.1639, 0.8524, 0.9635], ["O", 0.8679, 0.6991, 0.9562], ["O", 0.2998, 0.3657, 0.6755], ["Pr", 0.5991, 0.9805, 0.7312], ["Pr", 0.7243, 0.3845, 0.762], ["O", 0.7938, 0.2513, 0.6772], ["O", 0.8505, 0.2043, 0.8911], ["O", 0.2795, 0.5335, 0.8692], ["O", 0.8562, 0.1631, 0.6287], ["O", 0.5714, 0.1212, 0.9113], ["O", 0.7915, 0.239, 0.738], ["O", 0.9927, 0.4919, 0.9583], ["O", 0.7417, 0.4223, 0.8718], ["O", 0.3637, 0.4458, 0.9207], ["O", 0.547, 0.5505, 0.7038], ["Ge", 0.0055, 0.3558, 0.8041], ["O", 0.9549, 0.0834, 0.6865], ["Pr", 0.8532, 0.9688, 0.796], ["Pr", 0.3995, 0.3235, 0.7198], ["Pr", 0.14, 0.6404, 0.8623], ["O", 0.868, 0.0534, 0.8458], ["O", 0.2556, 0.8159, 0.8187], ["O", 0.645, 0.4912, 0.8253], ["Pr", 0.9615, 0.8976, 0.8748], ["Ge", 0.9578, 0.2149, 0.8632], ["O", 0.4955, 0.0302, 0.6297], ["Ge", 0.2524, 0.3869, 0.8893], ["O", 0.1002, 0.2055, 0.8799], ["O", 0.4851, 0.0093, 0.9626], ["O", 0.5866, 0.4058, 0.9156]]}, "definitions": "The barrier for holes is the channel's valence edge less the insulator's, and that for electrons is the insulator's conduction edge less the channel's. By our own rule, the glass's valence edge passes over one filled level for every 20 anions, which in oxides usually puts it 0.2 to 0.7 eV under the highest, and with nitrogen can put it further. Its conduction edge passes over up to as many empty levels that are spread over fewer than ten atoms.", "run_times": ["r²SCAN and HSE06 on the channel's crystal in our DFT code (4 atoms): 11 s on 16 vCPUs (Intel Xeon).", "melt, quench and vibrations of the glass with PET-MAD, 6 runs (100 atoms): 1,585 to 2,849 s each on 4 vCPUs (AMD EPYC).", "r²SCAN relaxation of the glass in our DFT code, 6 runs (100 atoms): 306 to 564 s each on 16 vCPUs (Intel Xeon).", "levels of the glass in our DFT code, once with HSE06 and twice with dielectric-dependent PBE0, 6 runs (100 atoms): 336 to 656 s each on 16 vCPUs (Intel Xeon).", "melt and quench of the insulator on the channel with PET-MAD, 10 runs (285 atoms): 837 to 1,664 s each on 16 vCPUs (AMD EPYC, Intel Xeon).", "r²SCAN relaxation of the stack in our DFT code, 10 runs (375 atoms): 678 to 1,646 s each on 16 vCPUs (Intel Xeon)."]}